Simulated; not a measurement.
{"subject": "Diffusion of one Ag adatom at a close-packed step of fcc Co(100)", "series": ["Adatoms at a close-packed step of fcc Co(100), in which the adatom changes", "Ag adatoms at a close-packed step of metals' fcc (100) faces, in which the substrate's metal changes"], "substrate": "The cell has Co₈₀ and one adatom, in 10.06 × 11.52 Å at 84°, and is 23.1 Å high. It was cut from the fcc crystal (a = 3.557 Å in RPBE), with close-packed rows along x, and its lowest 40 atoms are held. The slab is the vicinal (9 1 1) face, whose straight steps have no kinks and lie only four or five rows apart. In RPBE the slab's moments of over 0.3 μB are all parallel. The clean slab was relaxed in each semilocal method, also from one random shake, which found nothing lower by over 0.02 eV. No other reconstruction was tried, whatever the real face does.", "method": {"RPBE": "Plane-wave PAW in the DFT code, with a cutoff of 420 eV (the middle of a smooth one), 3 × 3 k-points centred on Γ, Gaussian smearing of 0.15 eV extrapolated to zero, and a dipole correction. Spin is collinear, with a free moment. Each site and saddle is converged to 0.03 eV/Å on DFT's own forces, and each saddle's DFT curvature along its path is negative or nearly zero, unless a doubt says otherwise. Forces had an SCF tolerance of 1e-6 eV an atom, which is looser than the default. Each energy had the default, and the program's search for lower electronic states. In a magnetic slab that search keeps the order of the slab's moments.", "r²SCAN+rVV10": "Converged in the same way at its own lattice constant (-1.5%), with a cutoff of 510 eV. Its points began at RPBE's, and it had no search of its own for other sites or paths.", "search": "The learned potential PET-OMat-S v1.0.0, corrected to this case's 44 RPBE points, proposed the structures. From 18 unlike places it found 4 sites and traced 6 paths between sites, and 1 exchange with one surface atom, of which DFT followed the lowest if it came within about 0.6 eV of the hops. Every energy here is DFT's, but which sites a saddle joins, and the stability of each point in other directions, rest on that corrected potential.", "left_out": "The energies have no zero-point or thermal part, and no spin–orbit coupling. The cell is neutral, and the surface has no defects but those named."}, "known_errors": ["Against 5 measured barriers along steps, r²SCAN+rVV10's median error is 35% (0.27 eV), and against 10 measured Ehrlich–Schwoebel barriers it is 0.15 eV (120% of their mean size), with 0.68 eV the worst. PBEsol's are 39% and 136%, and RPBE's 30% and 98%. Always guessing the median measured value would err by 18% and 0.05 eV (44%), so both miss our marks. It was noticed afterwards that one measured descent probably counts from a trap at the step's brink. Counted so, r²SCAN+rVV10's median error falls to 0.10 eV (85%), which still misses. Real steps have kinks, at which descent can be easier. On flat faces, mostly of metals, r²SCAN+rVV10's barriers have a median error of 26% against 87 measurements, which misses our mark of 20%.", "Against 26 measured adsorption energies of metal atoms, nearly all on metals, r²SCAN+rVV10's median error is 26% (0.53 eV; always guessing the measured median gives 15%), and it binds too strongly in 21. That misses our mark of 10%.", "A harder search from other starts, begun on another potential, was made for 7 random cases of this sort (1 slower one had not ended, and may do worse). It changed none of 27 barriers by over 0.03 eV, and 1 more had a value in only one of the searches. Rearranged structures are only met by chance, and it met one over 0.1 eV below the usual search's lowest in none of those cases.", "In 4 random cases at steps, one more layer with a finer k-mesh and more vacuum changed barriers by a mean of 0.02 eV (4% of their mean size) and at most 0.05 eV, and adsorption energies by a mean of 0.01 eV (1% or less of their mean size) and at most 0.01 eV. It changed one case's Ehrlich–Schwoebel barriers by more, from +0.09 to -0.06 eV by a hop, and from -0.07 to -0.16 by exchange. Wider terraces weren't tried. "], "meanings": "An adsorption energy is from the clean slab and the free atom, and is negative where the atom binds. The terrace's hop runs along the step, between the first and second rows behind the edge's own. A barrier for descending counts from the lowest site at the brink, or from the terrace's if the brink has none. An Ehrlich–Schwoebel barrier is the descent's saddle less that of the terrace's hop. In an exchange the adatom takes the place of an atom of the edge, and pushes it out to the step's foot. Exchange on the terrace and along the foot isn't covered, though on some (100) faces it is the terrace's easier move.", "energies_eV": {"barrier for hopping on the terrace": {"RPBE": 0.253, "r²SCAN+rVV10": 0.301}, "barrier for hopping along the step's foot": {"RPBE": 0.133, "r²SCAN+rVV10": 0.171}, "barrier for descending by a hop": {"RPBE": 0.455, "r²SCAN+rVV10": 0.53}, "Ehrlich–Schwoebel barrier, by a hop": {"RPBE": 0.189, "r²SCAN+rVV10": 0.235}, "barrier for descending by exchange": {"RPBE": 1.018, "r²SCAN+rVV10": 0.892}, "Ehrlich–Schwoebel barrier, by exchange": {"RPBE": 0.751, "r²SCAN+rVV10": 0.596}, "energy at the step's foot, from the terrace": {"RPBE": -0.241, "r²SCAN+rVV10": -0.535}, "adsorption energy at the step's foot": {"RPBE": -2.288, "r²SCAN+rVV10": -3.266}}, "rates_per_second": {"about": "At 25, 100, 250 and 400 °C, for crossing one copy of that saddle from the site that its barrier counts from, by transition-state theory with no tunnelling or recrossing. Every method takes RPBE's prefactors, which treat the adatom alone, on a held slab, as a quantum harmonic oscillator. The prefactors haven't been checked against measurements, and an error of 0.1 eV in a barrier changes a rate 49-fold at 25 °C and 5.6-fold at 400 °C.", "hopping on the terrace": {"prefactor": "1.7e12, 1.7e12, 1.7e12, 1.7e12 (from vibrations of 1.7, 1.7 and 3.4 THz at the site, and 1.7 and 3.5 THz across the saddle)", "RPBE": "8.9e7, 6.4e8, 6.1e9, 2.1e10", "r²SCAN+rVV10": "1.4e7, 1.4e8, 2.1e9, 9.3e9"}, "hopping along the step's foot": {"prefactor": "1.8e12, 1.8e12, 1.8e12, 1.8e12 (from vibrations of 1.6, 2.5 and 3.3 THz at the site, and 2.1 and 3.5 THz across the saddle)", "note": "The barrier is under 3 kT from 250 °C in RPBE, and from 400 °C in r²SCAN+rVV10. The motion is then no longer by separate hops, and the rate is only a scale.", "RPBE": "1.0e10, 2.9e10, 9.4e10, 1.8e11", "r²SCAN+rVV10": "2.3e9, 8.8e9, 4.0e10, 9.4e10"}, "descending by a hop": {"prefactor": "1.8e12, 1.8e12, 1.8e12, 1.8e12 (from vibrations of 1.7, 1.7 and 3.4 THz at the site, and 1.7 and 3.5 THz across the saddle)", "RPBE": "3.6e4, 1.3e6, 7.3e7, 6.9e8", "r²SCAN+rVV10": "1.9e3, 1.2e5, 1.4e7, 1.9e8"}, "descending by exchange": {"prefactor": "1.7e12, 1.7e12, 1.7e12, 1.7e12 (assumed to be that for hopping on the terrace, so these rates may be tenfold off or more)", "RPBE": "1.0e-5, 3.0e-2, 2.6e2, 4.0e4", "r²SCAN+rVV10": "1.4e-3, 1.5e0, 4.3e3, 3.5e5"}}, "sites_and_saddles_in_RPBE": {"terrace site": {"nearest_neighbours_A": "1 Co at 2.70, 1 Co at 2.71, 2 Co at 2.72", "distance_beyond_the_edge's_row_A": -3.7, "height_over_the_edge's_row_A": 2.11, "most_displaced_atom_of_the_slab": "Co, by 0.01 Å", "adatom's_Bader_charge_e": -0.11, "adatom's_Hirshfeld_moment_muB_along_the_top_layer's": 0.01, "change_in_the_work_function_eV": -0.2, "atoms_around_the_adatom_A": "Ag 0.00 0.00 0.00; Co -1.26 1.53 -1.84; Co 1.26 1.53 -1.84; Co 1.26 -0.96 -2.22; Co -1.26 -0.96 -2.22; Co 0.00 0.55 -3.75"}, "saddle on the terrace": {"energy_over_the_terrace_site_eV": 0.253, "nearest_neighbours_A": "2 Co at 2.59", "distance_beyond_the_edge's_row_A": -3.71, "height_over_the_edge's_row_A": 2.28, "most_displaced_atom_of_the_slab": "Co, by 0.03 Å", "adatom's_Bader_charge_e": -0.07, "adatom's_Hirshfeld_moment_muB_along_the_top_layer's": 0.0, "change_in_the_work_function_eV": -0.23, "adatom's_rough_share_of_the_motion_along_the_path": 0.99, "atoms_around_the_adatom_A": "Ag 0.00 0.00 0.00; Co 0.00 1.58 -2.04; Co 0.00 -0.92 -2.43; Co -2.49 1.56 -1.99; Co 2.50 1.56 -1.99; Co 2.49 -0.92 -2.37; Co -2.50 -0.91 -2.37; Co 1.27 0.59 -3.92; Co -1.27 0.59 -3.92"}, "site at the brink": {"energy_over_the_terrace_site_eV": -0.013, "nearest_neighbours_A": "2 Co at 2.71, 2 Co at 2.72", "distance_beyond_the_edge's_row_A": -1.21, "height_over_the_edge's_row_A": 2.09, "most_displaced_atom_of_the_slab": "Co, by 0.02 Å", "adatom's_Bader_charge_e": -0.12, "adatom's_Hirshfeld_moment_muB_along_the_top_layer's": 0.01, "change_in_the_work_function_eV": -0.2, "atoms_around_the_adatom_A": "Ag 0.00 0.00 0.00; Co -1.26 -0.93 -2.21; Co 1.27 -0.93 -2.21; Co 1.26 1.51 -1.87; Co -1.26 1.52 -1.87; Co 0.00 0.57 -3.72"}, "saddle of the descent by a hop": {"energy_over_the_terrace_site_eV": 0.442, "nearest_neighbours_A": "2 Co at 2.60", "distance_beyond_the_edge's_row_A": 0.82, "height_over_the_edge's_row_A": 2.12, "most_displaced_atom_of_the_slab": "Co, by 0.02 Å", "adatom's_Bader_charge_e": -0.08, "adatom's_Hirshfeld_moment_muB_along_the_top_layer's": -0.03, "change_in_the_work_function_eV": -0.21, "adatom's_rough_share_of_the_motion_along_the_path": 0.99, "atoms_around_the_adatom_A": "Ag 0.00 0.00 0.00; Co 1.25 -0.48 -2.23; Co -1.26 -0.48 -2.23; Co 0.00 1.09 -3.64; Co -1.26 -2.92 -2.57; Co 1.26 -2.92 -2.57"}, "saddle of the descent by exchange": {"energy_over_the_terrace_site_eV": 1.005, "nearest_neighbours_A": "1 Co at 2.57, 1 Co at 2.63, 1 Co at 2.71, 1 Co at 3.08", "distance_beyond_the_edge's_row_A": -0.69, "height_over_the_edge's_row_A": 1.67, "most_displaced_atom_of_the_slab": "Co, by 1.36 Å, with its neighbours 2 Co at 2.27, 1 Ag at 2.63 Å", "adatom's_Bader_charge_e": -0.16, "adatom's_Hirshfeld_moment_muB_along_the_top_layer's": 0.0, "change_in_the_work_function_eV": -0.14, "adatom's_rough_share_of_the_motion_along_the_path": 0.37, "atoms_around_the_adatom_A": "Ag 0.00 0.00 0.00; Co -0.53 -1.62 -1.93; Co -0.47 2.27 -1.24; Co 1.99 1.01 -1.53; Co 1.98 -1.46 -1.85; Co -2.85 0.97 -1.53; Co 0.75 0.01 -3.35; Co -1.73 -0.01 -3.38; Co -3.01 -1.49 -1.88; Co 0.83 2.50 -3.08"}, "site at the step's foot": {"energy_over_the_terrace_site_eV": -0.241, "nearest_neighbours_A": "1 Co at 2.70, 1 Co at 2.72, 2 Co at 2.74, 1 Co at 2.76", "distance_beyond_the_edge's_row_A": 2.62, "height_over_the_edge's_row_A": 0.4, "most_displaced_atom_of_the_slab": "Co, by 0.06 Å", "adatom's_Bader_charge_e": -0.09, "adatom's_Hirshfeld_moment_muB_along_the_top_layer's": 0.0, "change_in_the_work_function_eV": -0.11, "atoms_around_the_adatom_A": "Ag 0.00 0.00 0.00; Co -0.03 -2.58 -0.78; Co 1.25 -0.98 -2.22; Co -1.30 -0.97 -2.21; Co 1.24 1.51 -1.92; Co -1.29 1.52 -1.91; Co 2.48 -2.52 -0.78; Co -2.54 -2.52 -0.78; Co -0.03 0.53 -3.81"}, "saddle along the step's foot": {"energy_over_the_terrace_site_eV": -0.108, "nearest_neighbours_A": "1 Co at 2.59, 1 Co at 2.74, 1 Co at 2.78, 1 Co at 2.79", "distance_beyond_the_edge's_row_A": 2.42, "height_over_the_edge's_row_A": 0.62, "most_displaced_atom_of_the_slab": "Co, by 0.07 Å", "adatom's_Bader_charge_e": -0.07, "adatom's_Hirshfeld_moment_muB_along_the_top_layer's": 0.01, "change_in_the_work_function_eV": -0.13, "adatom's_rough_share_of_the_motion_along_the_path": 0.96, "atoms_around_the_adatom_A": "Ag 0.00 0.00 0.00; Co -0.02 -0.76 -2.48; Co -0.02 1.73 -2.12; Co 1.24 -2.29 -0.97; Co -1.27 -2.29 -0.97; Co 2.50 -0.73 -2.39; Co -2.53 -0.73 -2.40; Co 2.49 1.73 -2.09; Co -2.52 1.73 -2.10"}}, "clean_surface": {"work_function_eV": {"RPBE": 4.29, "r²SCAN+rVV10": 4.43}, "largest_Hirshfeld_moment_of_an_atom_muB": {"RPBE": 1.94, "r²SCAN+rVV10": 1.98}}, "free_atom": {"moment_muB": {"RPBE": 1.0, "r²SCAN+rVV10": 1.0}}, "run_times": ["r²SCAN+rVV10 relaxation of a bulk metal in the DFT code (1 atoms): 13 s on 8 vCPUs (AMD EPYC).", "r²SCAN+rVV10 relaxation of a clean slab (80 atoms): 1,008 s on 16 vCPUs (AMD EPYC).", "RPBE relaxation of a bulk metal in the DFT code (1 atoms): 6 s on 8 vCPUs (AMD EPYC).", "RPBE relaxation of a clean slab, 2 runs (80 atoms): 89 to 420 s each on 16 vCPUs (AMD EPYC, Intel Xeon).", "search for sites and paths on the learned potential PET-OMat-S v1.0.0 (81 atoms): 247 s on 8 vCPUs (AMD EPYC).", "RPBE single points that steer the search in the DFT code, 7 runs (81 atoms): 11 to 19 s each on one H100.", "search for sites and paths on the learned potential PET-OMat-S v1.0.0, corrected to the DFT points so far, 4 runs (81 atoms): 116 to 410 s each on 8 vCPUs (AMD EPYC).", "RPBE points that settle a minimum, and its search for lower states, in the DFT code, 4 runs (81 atoms): 30 to 49 s each on one H100.", "RPBE points that settle a saddle, and its search for lower states, in the DFT code, 4 runs (81 atoms): 34 to 42 s each on one H100.", "RPBE single point of a clean slab, with the search for lower states, in the DFT code (80 atoms): 527 s on 16 vCPUs (Intel Xeon).", "RPBE states of a free atom in the DFT code (1 atoms): 10 s on 8 vCPUs (AMD EPYC).", "RPBE single points for the adatom's vibrations in the DFT code, 6 runs (81 atoms): 27 to 38 s each on one H100.", "r²SCAN+rVV10 single point of a clean slab, with the search for lower states, in the DFT code (80 atoms): 1,203 s on 16 vCPUs (AMD EPYC 9755).", "r²SCAN+rVV10 states of a free atom in the DFT code (1 atoms): 31 s on 8 vCPUs (AMD EPYC).", "r²SCAN+rVV10 points that settle a minimum, and its search for lower states, in the DFT code, 3 runs (81 atoms): 57 to 91 s each on one H100.", "r²SCAN+rVV10 points that settle a saddle, and its search for lower states, in the DFT code, 4 runs (81 atoms): 55 to 83 s each on one H100."]}